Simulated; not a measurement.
{"formula": "CuAsTe", "space_group": "C2/m", "property": "Bader charges", "method": {"name": "r²SCAN, with Bader's analysis of the density", "program": "our DFT code", "known_error": "In our tests on over 100 crystals, our DFT code's and VASP's mean charges of an element differed by 0.01 e in the median, and by about 0.3 e at most, in perchlorates, where our DFT code's match a calculation with all the electrons."}, "notes": ["A Bader charge is not an oxidation state: in a salt it's usually smaller, and in an alloy it also counts how the atoms share the space.", "Our own script averages the atoms' charges, and gives any maximum of the density on a bond between two like atoms of a non-metal or metalloid to those atoms.", "Electrons between the atoms, as in an electride, count as an atom's unless the density has a maximum there.", "The values leave out spin–orbit coupling."], "caution": "The crystal's structure or ground state is in some doubt; see the notes after the results.", "values": {"mean_charges_e": {"Cu": 0.23, "As": -0.06, "Te": -0.17}, "mean_basin_volumes_Å3": {"Cu": 14.1, "As": 26.5, "Te": 32.5}}, "structure": {"cell": {"a": 6.012, "b": 12.913, "c": 3.99, "beta": 109.35}, "sites": [["Cu", "4g", 0, 0.1562, 0], ["As", "4i", 0.1392, 0, 0.8136], ["Te", "4h", 0, 0.2802, 0.5]], "relaxed_in": "r²SCAN", "starting_structure": "a calculated one from the Alexandria database"}, "ground_state": {"method": "r²SCAN", "program": "our DFT code", "energy_above_hull_meV_per_atom": 103, "magnetic_order": "none"}, "notes_on_the_results": {"notes": ["The remaining notes are on the crystal's structure and ground state.", "The crystal lies 103 meV per atom above another structure of this formula, one from the Materials Project in space group Pnma."]}, "run_times": {"this_property": ["Our DFT code, r²SCAN single point with Bader charges (6 atoms, 648 k-points): 39 s on 4 vCPUs (AMD EPYC)."]}}